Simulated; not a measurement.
{"formula": "RhPdSb4", "space_group": "P2_1/c", "property": "optical response and colour of a metal", "method": {"name": "r²SCAN", "program": "dft", "known_error": "In our tests on 21 metals, its reflectance near 633 nm missed the measured one by 4 percentage points in the median, but by 19 to 28 in copper, TiN and AuAl₂, and in an earlier test by 38 in VN."}, "notes": ["The spectrum is that of independent particles, without local fields or spin–orbit coupling. The free electrons' damping isn't calculated, but taken as 0.1 eV. The transitions between bands are smeared by 0.1 eV, and their lifetimes, which would smooth peaks and dips, are left out.", "A reflectance is a flat surface's at normal incidence, and the colour is that of its mirror reflection in daylight. They and ε are means over polarisations. The film is free-standing and has that mean ε, and the sunlight is AM1.5G. The sphere is far smaller than the wavelength, and a value for a range is a mean over photon energy.", "The lowest plasmon is taken as the first energy at which ε₁ rises through zero with an ε₂ under 2, or under 5 if that zero is sharp. The strongest peak of energy loss can lie far higher. Over 8 eV ε₁ often grazes zero, so the plasmon can be many eV wide, and another zero could have counted. Its energy hasn't been tested against measurement."], "structure": {"cell": {"a": 6.471, "b": 6.484, "c": 6.486, "beta": 91.14}, "sites": [["Rh", "2a", 0, 0, 0], ["Pd", "2d", 0.5, 0, 0.5], ["Sb", "4e", 0.1184, 0.1285, 0.6326], ["Sb", "4e", 0.3689, 0.6253, 0.6196]], "relaxed_in": "r²SCAN", "starting_structure": "a calculated one from the Alexandria database"}, "values": {"unscreened_plasma_energy_of_free_electrons_eV": 3.19, "least_unscreened_plasma_energy_over_polarisations_eV": 2.93, "polarisation_of_plasmon_and_onset": "in the direction in which the crystal conducts best", "lowest_plasmon_eV": 16.76, "interband_onset_eV": null, "reflectance_percent": {"450 nm": 58, "550 nm": 61, "633 nm": 59, "650 nm": 59}, "permittivity_at_633_nm": {"ε1": 6.2, "ε2": 33}, "interband_ε2": {"0.5 eV": 52, "0.75 eV": 23, "1 eV": 18, "1.25 eV": 27, "1.5 eV": 31, "2 eV": 33, "3 eV": 19, "5 eV": 7.2}, "colour_CIELAB": {"L*": 82, "a*": -1, "b*": 2, "C*": 3}, "sunlight_absorbed_by_an_opaque_piece_percent": 42, "daylight_through_a_10_nm_film_percent": 14, "width_of_hyperbolic_range_eV": 0.0, "absorption_of_a_small_sphere_in_water_um2_per_um3": {"400 to 700 nm": 11, "700 to 1350 nm": 3.5}, "mean_interband_ε2_from_800_to_2500_nm": 27}, "ground_state": {"method": "r²SCAN", "program": "dft", "energy_above_hull_meV_per_atom": 63, "magnetic_order": "none"}, "notes_on_the_results": {"notes": ["The free electrons' plasma energy is 3.19 eV (3.4 along b, 3.2 at 14° from c and 2.9 at 13° from a). The plasmon is given for light polarised in the direction in which the crystal conducts best. That polarisation's ε₁ first rises through zero at 0.82 eV, but with an ε₂ of 19 that is too damped to count as a plasmon. The lowest zero that is sharp, or has little loss, is the plasmon at 16.76 eV.", "Up to 8 eV, the mean ε₂ of the transitions between bands has a local peak of 33 at 1.9 eV. For light polarised in the direction in which the crystal conducts best, the ε₂ of the transitions between bands is already over 1 at 0.3 eV, the lowest energy that is looked at, so no onset is given. A clear window, in which it stays under 1 just above the plasmon, is looked for only where the plasmon lies under 5 eV.", "At 633 nm, depending on the polarisation, the reflectance runs from 58 to 60%, a contrast of 3 points by the unrounded values.", "The absorption of a small sphere of it in water has no strong, clear peak between 0.5 and 5 eV, but rises to 73 μm² per μm³ by 5 eV. The sphere's plasmon needs ε₁ near −3.5 and a small ε₂.", "From 2.11 eV to 2.22 eV, ε₁ is negative for one polarisation and positive for another. But to count as hyperbolic it has to be larger in size than ε₂ in both, and no such range is 0.05 eV wide. Within that stretch it comes nearest at 2.16 eV, where ε is −2.4 + 34i at 33° from a and 2.0 + 31i at 32° from c."]}, "run_times": {"this_property": ["r²SCAN single point with independent-particle optics (12 atoms, 240 k-points, 120-point k-mesh for the optics, 193 bands, k·p interpolation between the k-points): 98 s on 16 vCPUs (Intel Xeon)."]}}